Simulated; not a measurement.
{"formula": "Ca2PdGa", "space_group": "R3m", "property": "relaxed structure and formation energy", "method": {"name": "r²SCAN+rVV10", "program": "dft", "known_error": "On layered crystals in our tests, it missed measured formation enthalpies by 0.08 eV per atom and volumes by 1.9% on average. Its competing phases and elements may have used any of our builds. Put on one zero, their energies agreed within 0.13 meV per atom in nine of ten, but about one magnetic run in fifty ended in another state."}, "notes": ["A learned potential took the relaxation's first steps, and DFT finished it. No distortion of lower symmetry was looked for, except any that an order of spins or orbitals brings, so the crystal may be unstable against one.", "The hull is built from a list of measured and predicted phases of these elements, in the same method. Most of those were relaxed by a learned potential and then loosely by DFT, which in a few left the potential's cell as it was.", "In our tests the cohesive energies of 22 transition metals missed by 0.4 eV per atom on average, and a compound carries its elements' errors in proportion.", "The states at the Fermi level are averaged over about 0.1 eV.", "A label such as Ca1 counts that element's sites, in the structure's order.", "Our list of phases has no other structure of this formula, so none was compared."], "values": {"formation_energy_eV_per_atom": -0.55, "energy_above_hull_meV_per_atom": 103, "cohesive_energy_eV_per_atom": 3.53, "band_gap_eV": 0.0, "states_at_fermi_level_per_eV_per_atom": 0.69, "unenhanced_sommerfeld_coefficient_mJ_per_K2_per_mol_of_atoms": 1.61, "density_g_per_cm3": 3.71, "volume_Å3_per_atom": 28.66, "magnetic_order": "none", "dimensions_of_bonding": 2, "is_polar": true, "nearest_neighbours_Å": {"Pd–Ga": 2.5, "Ca–Ga": 3.1, "Ca–Pd": 3.1}, "neighbours": {"Ca1": "3 Pd at 3.10 Å and 3 Ga at 3.11 Å", "Ca2": "3 Ga at 3.10 Å and 3 Pd at 3.12 Å", "Pd": "3 Ga at 2.50 Å and 6 Ca (3 at 3.10 and 3 at 3.12 Å)", "Ga": "3 Pd at 2.50 Å and 6 Ca (3 at 3.10 and 3 at 3.11 Å)"}, "shortest_distances_of_other_pairs_Å": {"Ca–Ca": 3.67}, "lowest_mixture_of_other_formulas": [{"formula": "Ca3Pd2Ga2", "space_group": "Pbcm", "share_of_atoms": 0.682, "formation_energy_eV_per_atom": -0.73, "structure_is_from": "the Materials Project"}, {"formula": "Ca5Pd2Ga", "space_group": "I4/mcm", "share_of_atoms": 0.22, "formation_energy_eV_per_atom": -0.541, "structure_is_from": "Alexandria"}, {"formula": "Ca28Ga11", "space_group": "Imm2", "share_of_atoms": 0.098, "formation_energy_eV_per_atom": -0.363, "structure_is_from": "the Materials Project"}], "energy_above_that_mixture_meV_per_atom": 103}, "structure": {"cell": {"a": 4.337, "c": 21.114}, "sites": [["Ca", "3a", 0, 0, 0], ["Ca", "3a", 0, 0, 0.174], ["Pd", "3a", 0, 0, 0.4195], ["Ga", "3a", 0, 0, 0.7541]], "relaxed_in": "r²SCAN+rVV10", "before_relaxation": {"source": "a calculated one from the Alexandria database", "space_group": "R3m", "cell": {"a": 4.409, "c": 20.729}, "sites": [["Ca", "3a", 0, 0, 0], ["Ca", "3a", 0, 0, 0.1751], ["Pd", "3a", 0, 0, 0.4198], ["Ga", "3a", 0, 0, 0.7548]]}}, "notes_on_the_results": {"notes": ["The strongest bonds, judged by their lengths, form layers, and the shortest contact between those is Ca–Ca at 4.19 Å.", "The formation energy is relative to fcc Ca, fcc Pd (ferromagnetic in r²SCAN+rVV10, unlike the real metal; the moments lower that metal by about 10 meV per Pd atom) and α-Ga.", "No moments survive from a start with parallel spins."]}, "run_times": {"relaxation_and_ground_state": ["The learned potential PET-MAD, first guess at the structure, which DFT may not use (4 atoms): 14 s on 4 vCPUs (AMD EPYC).", "r²SCAN+rVV10 single point, 3 runs (4 atoms): from 8 s (256 k-points, light settings) to 19 s (108 k-points, spin-polarised) on 4 vCPUs (Intel Xeon), summing to 42 s.", "r²SCAN+rVV10 relaxation (4 atoms, 392 k-points, 5 steps): 28 s on 4 vCPUs (Intel Xeon).", "r²SCAN+rVV10 relaxation (4 atoms, 2,048 k-points, 5 steps): 16 s on 16 vCPUs (AMD EPYC).", "r²SCAN+rVV10 single point with band energies (4 atoms, 500 k-points, bands at 213 k-points): 23 s on 4 vCPUs (Intel Xeon).", "Together these used 11 vCPU-minutes."]}}